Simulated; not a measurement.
{"step": "Ta(CH3)Cl* → TaCl* + CH3*", "face": "ε-TaN(10-11)", "about": "Part of a network of reactions for the thermal atomic layer deposition of TaN on itself. The slab was cut from the crystal at rev-vdW-DF2's lattice (a = 5.210, c = 2.913 Å), and is 9.2 Å thick, with its lowest 58% of atoms held and N outermost. In rev-vdW-DF2 it had the lowest surface energy of 12 endings with the film's own formula, of 4 low-index faces that aren't polar, each in its smallest cell. In rev-vdW-DF2's tests of this slab with Cl, CO and an adatom, a finer k-mesh than the energies' moved an energy of adsorption by up to 0.02 eV (0.7%), a wider cell (where the site was the same) by 0.006 eV (0.3%), and more held layers by 0.03 eV (1.1%), where the percentages are of those energies' mean size. Vibrations are taken on a rigid slab, so by the reduced mass the stretch of a bond to one of its N, other than H's, can be a quarter or more too low. The film is taken to be this form of the crystal, though it may grow in another, or be amorphous.", "method": "Plane-wave PAW DFT in our DFT code. rev-vdW-DF2 made the structures and vibrations, from starts that learned potentials proposed, and r²SCAN+rVV10, optB88-vdW and RPBE are single points on those structures. optB88-vdW is close kin to rev-vdW-DF2, so their agreement shows little, and RPBE has no dispersion, so it binds large fragments too weakly. A star marks what is adsorbed. Each fragment is alone in its cell on a clean face, where a film that grows is crowded and rough. Energies are electronic, with no zero-point energy unless they say so. The slab is Ta48N48, with its lowest 56 atoms held, in a cell of 1.12 nm² by 25 Å, with a dipole correction. Its k-mesh is 2×2 shifted for structures and 3×3 shifted for energies, which are extrapolated from a Gaussian smearing of 0.2 eV. Each energy had a search for lower electronic states. rev-vdW-DF2's also tested for a magnet, and the other methods have spin only where it found one. Wavenumbers are with the slab held still, so by the reduced mass the stretch of a bond to one of its atoms is too low, by up to about half where that atom is much the lighter. Reactants and products are each at their lowest found, and apart, from runs that aren't among those timed here. Atoms count as bonded within 1.22 times the sum of their covalent radii plus 0.1 Å, and hollows of different stacking aren't told apart.", "search": "The learned potential PET-MAD began 18 scans and 40 guesses with the bonds half made, and refined the lowest, which it also tried at 24 other places. Another learned potential climbed from 32 copies of the lowest tops. DFT tried 3 of the lowest paths, and a lower one may exist. Moves between sites and conformers are taken to be faster than the step. One calculator jumped between all these structures, which is the likely cause of any warning on its trajectory's energy.", "known_errors": ["Against 15 barriers of small molecules on Ru, Rh, Ir and NiAl, derived from measurements (three are those of functionals that match molecular beams, one of them RPBE), the mean absolute error was 0.41 eV (46% of the mean size) in rev-vdW-DF2, 0.50 (55%) in r²SCAN+rVV10, 0.35 (39%) in optB88-vdW and 0.16 (18%) in RPBE. On average rev-vdW-DF2 put the 7 from the gas 0.56 eV (77%) too low, the 5 splittings on the surface 0.29 eV (31%) too low and the 3 recombinations 0.28 eV (22%) too high. In rev-vdW-DF2, 29 differences between them of over 0.2 eV (0.87 on average) were 58% off, and 86% had the right sign. So rev-vdW-DF2 missed our pass mark (0.2 eV and 25%, with differences under 50% off and 85% right in sign). RPBE met it. Trends between faces are barely tested. No measured case had a halogen, a precursor or a large ligand, or was on Mo or a silicide.", "In all 26 whole reactions that were checked against tabulated enthalpies (of metal halides, carbonyls and RuO₄), all four methods put the way from the gaseous precursor to the film too far uphill, by a mean 1.6 to 1.9 eV a molecule (47% to 57% of the mean size). Their spread doesn't show this error, and how it's shared among the steps is unknown.", "A random 162 steps were searched again on PET-MAD alone, about three times as hard and from another seed. In rev-vdW-DF2 its top was over 0.1 eV lower (about 14% of a typical barrier) in 24, and that much higher in 11. Only 10 of the lower ones were converged saddles that lead to the products, and those were at most 0.5 eV lower.", "As a test of the program alone, VASP made r²SCAN+rVV10 single points on the same structures for 1099 steps of smaller fragments without spin. Its barriers differed from our DFT code's by a mean 0.004 eV (0.6% of their mean size), and by at most 0.03."], "outcome": "The top is a saddle that was converged on DFT's forces, with a negative curvature along its mode. DFT relaxations from its two sides gave the structures before and after it. Those could stop at 0.05 eV/Å, so either may be a shelf and no true minimum.", "top_above_the_reactants_eV": {"rev-vdW-DF2": 0.63, "r²SCAN+rVV10": 0.59, "optB88-vdW": 0.6, "RPBE": 0.69, "range": "0.10 eV, 16% of their mean size (0.04 eV without RPBE)"}, "reaction_energy_eV": {"rev-vdW-DF2": 0.09, "r²SCAN+rVV10": 0.06, "optB88-vdW": 0.02, "RPBE": -0.03, "range": "0.12 eV, of values near zero (0.07 eV without RPBE)", "signs": "too near zero to tell"}, "rates": {"about": "By transition-state theory, at kT/h over the highest in free energy of the top and the two sides, with no tunnelling, diffusion or count of equivalent paths. Where two fragments meet, a constant is per site, and is to be multiplied by both coverages. The adsorbate's atoms vibrate harmonically on a rigid slab, with imaginary modes and those under 50 cm⁻¹ raised to that, which understates the entropy of what is loosely bound.", "°C": [200, 300, 400], "forward": {"rev-vdW-DF2_zero_point_change_to_the_top_eV": -0.07, "rev-vdW-DF2_prefactor_over_the_top_at_300_°C_per_s": "7.7e+12", "log10_rate_constant_per_s": {"rev-vdW-DF2": [6.8, 7.9, 8.7], "r²SCAN+rVV10": [7.3, 8.3, 9.0], "optB88-vdW": [7.1, 8.2, 8.9], "RPBE": [6.2, 7.4, 8.3], "range": [1.1, 0.9, 0.7], "range_without_RPBE": [0.5, 0.4, 0.3]}}, "backward": {"rev-vdW-DF2_zero_point_change_to_the_top_eV": -0.04, "rev-vdW-DF2_prefactor_over_the_top_at_300_°C_per_s": "1.3e+12", "log10_rate_constant_per_s": {"rev-vdW-DF2": [6.8, 7.7, 8.4], "r²SCAN+rVV10": [6.9, 7.8, 8.5], "optB88-vdW": [6.3, 7.3, 8.0], "RPBE": [4.9, 6.2, 7.1], "range": [2.0, 1.6, 1.4], "range_without_RPBE": [0.6, 0.5, 0.5]}}}, "in_rev-vdW-DF2": {"apart": {"Ta(CH3)Cl*": "Ta to 2 N and 4 Ta; C to 1 Ta; H to 1 Ta", "TaCl*": "Ta to 2 N and 4 Ta", "CH3*": "C to 1 Ta"}, "along_the_path": {"before": {"eV_against_the_top_on_the_structures_mesh": -0.41, "parting_Ta1–C2_Å": 2.25, "bonded": "Ta to 2 N and 4 Ta; C to 1 Ta"}, "top": {"eV_against_the_top_on_the_structures_mesh": 0.0, "parting_Ta1–C2_Å": 3.04, "bonded": "Ta to 2 N and 4 Ta; C to 1 Ta"}, "after": {"eV_against_the_top_on_the_structures_mesh": -0.61, "parting_Ta1–C2_Å": 4.38, "bonded": "Ta to 2 N and 4 Ta; C to 2 Ta"}}, "at_the_top": {"bonds_to_the_slab_Å": {"Ta1–N(s)": [2.0, 2.04], "Ta1–Ta(s)": [2.84, 2.89, 3.1, 3.3], "C2–Ta(s)": [2.27]}, "own_bonds_Å": {"C2–H3": 1.1, "C2–H4": 1.12, "C2–H5": 1.13, "Ta1–Cl6": 2.32}, "bader_charge_e": 0.21, "bader_charges_e": {"Ta1": 1.37, "C2": -0.53, "H3": 0.04, "H4": -0.01, "H5": -0.05, "Cl6": -0.61}, "work_function_eV": {"clean": 4.28, "with_it": 4.68}, "d_band_centre_of_the_bonded_atoms_when_clean_eV": 0.95, "largest_move_of_a_slab_atom_Å": 0.21, "wavenumbers_cm-1": "61i 34 77 103 138 152 168 314 339 361 401 562 1155 1302 1353 2574 2738 2998", "structure_Å": "Ta1 0.00 0.00 0.99; C2 1.26 2.76 1.23; H3 0.64 3.23 2.01; H4 1.71 1.83 1.66; H5 2.22 3.35 1.13; Cl6 0.05 0.01 3.31; Ta(s) -1.70 0.21 -1.28; Ta(s) 0.19 2.78 -0.77; Ta(s) 0.28 -2.48 -0.86; N(s) 0.40 0.73 -0.88; Ta(s) 2.47 0.04 -0.51; N(s) -1.22 -1.36 0.17"}}, "run_times": ["a search for a fragment's poses with the learned potential PET-MAD (102 atoms): 731 s on 16 vCPUs (AMD EPYC).", "a search for a step's saddles with the learned potential PET-MAD (102 atoms): 870 s on 16 vCPUs (Intel Xeon).", "rev-vdW-DF2 search for a saddle and its ends in our DFT code, with the learned potential PET-MAD choosing the steps, 2 runs (102 atoms): 1,109 to 1,557 s each on 16 vCPUs (AMD EPYC, Intel Xeon).", "rev-vdW-DF2 relaxation of a slab in our DFT code (96 atoms): 72 s on 16 vCPUs (AMD EPYC).", "rev-vdW-DF2 single point on a slab in our DFT code, with a search for lower electronic states, 3 runs (96 to 102 atoms): 51 to 1,162 s each on 16 vCPUs (Intel Xeon).", "r²SCAN+rVV10 single point on a slab in our DFT code, with a search for lower electronic states, 2 runs (96 to 102 atoms): 396 to 514 s each on 16 vCPUs (AMD EPYC, Intel Xeon).", "optB88-vdW single point on a slab in our DFT code, with a search for lower electronic states, 2 runs (96 to 102 atoms): 78 to 239 s each on 16 vCPUs (AMD EPYC).", "RPBE single point on a slab in our DFT code, with a search for lower electronic states, 2 runs (96 to 102 atoms): 153 to 317 s each on 16 vCPUs (Intel Xeon).", "searches for saddles and their ends with a learned potential, and not DFT (102 atoms): 29 s on one shared H100.", "rev-vdW-DF2 force constants of an adsorbate by finite differences in our DFT code (102 atoms): 958 s on 16 vCPUs (AMD EPYC)."]}